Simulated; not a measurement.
{"formula": "Ag2CdGeSe4", "space_group": "I-42m", "property": "point defect", "of": {"defect": "Se vacancy"}, "method": {"name": "HSE06 supercell at one k-point, with the atoms held where r²SCAN+rVV10 left them after a search in PBEsol, and corrected for its size", "program": "VASP 6.6.1, with our DFT code for the band gap and the permittivities, our DFT code for the step to the valence-band top, and pydefect 0.10.1 for the correction", "known_error": "Seven anion vacancies' levels were 0.5 eV from measured ones on average. Any check of this hybrid's levels against measurement, here or in the notes, used r²SCAN's step from the supercell's highest filled level to the valence-band top. None was repeated with the hybrid's own step, which is used here. That step is calculated in our DFT code, and is taken to be the same in VASP."}, "notes": ["Only the nearest neighbours are listed, so longer bonds may be left out.", "The remaining notes are on the crystal's structure and ground state.", "r²SCAN+rVV10 puts Cu's and Ag's filled d levels too high, so such a compound's gap is typically 0.6 to 1.1 eV too narrow, and can close."], "caution": "Some of these results are doubtful; see the notes after them.", "values": {"host_band_gap_eV": 0.88, "stable_charges": [2, 0], "transition_levels": [{"charges": "+2/0", "above_valence_band_eV": 0.22, "below_conduction_band_eV": 0.66}]}, "structure": {"cell": {"a": 5.856, "c": 12.126}, "sites": [["Ag", "4d", 0, 0.5, 0.25], ["Cd", "2a", 0, 0, 0], ["Ge", "2b", 0, 0, 0.5], ["Se", "8i", 0.2286, 0.2286, 0.3812]], "relaxed_in": "r²SCAN+rVV10", "starting_structure": "a calculated one, made by putting other elements into a structure from the Materials Project or the Crystallography Open Database and relaxing it with the learned potential PET-OMat"}, "ground_state": {"method": "r²SCAN+rVV10", "program": "our DFT code", "energy_above_hull_meV_per_atom": 21, "magnetic_order": "none"}, "notes_on_the_results": {"notes": ["Charges from +2 to −4 were calculated, in a supercell of 48 atoms whose images lie 11.1 Å apart. There, at one mean-value k-point, away from Γ, VASP relaxed 19 defect structures with PBEsol, and then, with r²SCAN+rVV10, the best at each charge that the defect held. A relaxation stops, often at its first step in the second functional, once it is predicted to gain under 4 meV more in the first or 8 meV in the second, and that gain is counted. One that runs out of steps may have up to 50 meV left. The size correction (after Kumagai and Oba) uses a static permittivity of 10.2 to 11.7 by axis, from our DFT code's perturbation theory with r²SCAN. That functional gives this crystal a direct gap of only 0.32 eV, so the permittivity is a rough one, from a coarse k-mesh that avoids the points of high symmetry.", "VASP then ran HSE06 on five of the defect's structures and on the perfect cell, with the atoms held. Those are the states that were stable in r²SCAN or might become so, and the hybrid hasn't tested any other charge. The valence-band top is the perfect cell's highest level, moved by HSE06's own step from its k-point to the true top, and the gap of 0.9 eV is HSE06's by our DFT code. The step from the perfect cell's highest filled level to the valence-band top is 0.25 eV, by two HSE06 runs in our DFT code on r²SCAN+rVV10's structures: the perfect supercell at its one k-point, and the crystal's own cell on a k-mesh. Having only one k-point shifts that level, usually downwards through the exact exchange, and counting the step from it cancels that error.", "As the Fermi level rises through the gap, the defect's charge goes from +2 to 0. (+2/0) lies 0.22 eV above the valence-band top and 0.66 eV below the conduction-band bottom. It takes more than one electron at once (negative U), and there the charge +1 lies 0.29 eV higher. No negative state was found to be stable in the gap (though the crossing (0/−1) lies only 0.22 eV inside the conduction band).", "Counting from the valence-band top, the study from r²SCAN+rVV10's energies, in the same gap, has (+2/0) at 0.21 eV; (0/−1) at 0.74 eV.", "At a charge of +2, one Ge atom nearby moves 1.0 Å away from the site, and then has 3 Se at 2.32 to 2.35 Å. At a charge of 0, its nearest Ge (at first 2.38 Å away) moves about 0.5 Å inwards, its 2 nearest Ag (at first 2.62 Å away) move about 0.7 Å outwards, and its nearest Cd (at first 2.67 Å away) moves about 0.65 Å outwards.", "That near the valence-band top, and at so high a charge, (+2/0) may not lie in the gap at all, given the error of the correction for the cell's size."]}, "run_times": {"this_property": ["Our DFT code, r²SCAN single point, 2 runs (8 atoms): 10 s (75 k-points) and 18 s (200 k-points) on 4 vCPUs (AMD EPYC).", "Our DFT code, r²SCAN single point with band energies, 3 runs (8 atoms): from 12 s (147 k-points, bands at 3 k-points) to 26 s (147 k-points, bands at 70 k-points) on 4 vCPUs (AMD EPYC), summing to 50 s.", "Our DFT code, HSE06 single point with band energies (8 atoms, 75 k-points, bands at 1 k-point): 52 s on 16 vCPUs (AMD EPYC).", "Our DFT code, HSE06 single point (8 atoms, 75 k-points): 32 s on 16 vCPUs (AMD EPYC).", "Our DFT code, r²SCAN DFPT permittivity and Born charges with their ground state (8 atoms, 75 k-points): 15 min on 4 vCPUs (AMD EPYC).", "Our DFT code, r²SCAN DFPT Γ-point phonons with their ground state (8 atoms, 75 k-points): 15 min on 16 vCPUs (AMD EPYC).", "pydefect, finite-size charge corrections, 34 runs: 2 to 4 s each on 4 vCPUs, summing to 84 s.", "Our DFT code, HSE06 single point of the perfect supercell for the step to the valence-band top (48 atoms, 1 k-point): 32 s on 16 vCPUs (Intel Xeon).", "Our DFT code, HSE06 single point with band edges for the step to the valence-band top (8 atoms, 100 k-points): 39 s on 16 vCPUs (Intel Xeon).", "Its runs, timed or not, include those on the perfect crystal, and the semilocal search for the defect's structures."]}}